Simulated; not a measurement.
{"reaction": "SeCl → Se + Cl", "what": "Loss of Cl from selenium monochloride as a radical, in the gas", "about": "Each species is calculated as one uncharged molecule in vacuum, in its lowest form found, whatever its form in a real solid, liquid or vapour. Molecules are chosen to fill series, and some have never been made.", "series": ["Loss of Cl from MCl as a radical, in the gas", "Loss of X from SeX as a radical, in the gas"], "method": {"program": "The DFT code, in Gaussian basis sets, with all electrons and scalar relativity (X2C).", "structures": "Shapes, conformers and spins were searched with the learned potential OrbMol-v2. The lowest few of each spin were then relaxed in PBE0-D3(BJ), which also gave the harmonic vibrations. That used x2c-TZVPPall on C and H, and the energies' basis on other atoms.", "energies": "Single points on those structures, each with a search for lower electronic states, in x2c-TZVPPall (quadruple zeta from K on) with added diffuse functions, and with no counterpoise correction. Open shells are unrestricted, and so is a singlet where that lowers it. Each species has the spin that is lowest in ωB97M-V, which is the main method. ωB97M(2) is a double hybrid.", "CCSD(T)": "On restricted Hartree–Fock orbitals, in x2c-TZVPPall, plus MP2's change on going to x2c-QZVPPall with added diffuse functions. Hf to Hg instead have cc-pwCVTZ-PP and cc-pwCVQZ-PP, with core potentials. The valence is correlated, with any shells just under it, and the rest is frozen. It isn't extrapolated to a complete basis.", "thermal_terms": "An ideal gas at 1 bar, of rigid rotors with PBE0-D3(BJ)'s unscaled harmonic vibrations. The entropy of modes under about 100 cm⁻¹ is damped by Grimme's formula. Only one conformer counts, so entropies and free energies of floppy molecules are rough. All the methods share these terms, and the spin–orbit shift.", "charges_and_bond_orders": "Intrinsic charges and spin populations come from the DFT code's own form of intrinsic atomic orbitals, and bond orders are Wiberg–Mayer indices in similar orbitals.", "spin_orbit_coupling": "Only degenerate radicals' first-order lowering is counted, from their PBE0 orbitals, or for a free atom from the DFT code's built-in PBE atom."}, "check_against_measurements": "On 36 measured main-group bond enthalpies (nearly all to H, halogens or alkyls, and none of them to Ga or In), ωB97M-V is off by a mean of 10 kJ/mol (3.1%), and passes the marks that were set beforehand. Its changes between like molecules are 18% off, and 40 of the 40 clear ones have the right sign. The other methods' mean errors are PBE0-D3(BJ) 4.7% on 39, r²SCAN-D4 5.4% on 39, ωB97M(2) 3.3%, CCSD(T) 3.3% on 38. Cases that the two ωB97M functionals were probably fitted to don't count for those.", "check_of_the_search": "Of 139 random reactions that were searched again, with 2.5 times the effort and other random starts, 0 of 263 species and 2 of 32 saddles came out over 4 kJ/mol lower. The largest fall in a barrier was 41 kJ/mol (13%). The reaction enthalpies moved by a mean of 0.1 kJ/mol (0.04%). That leaves out 1 whose repeat hadn't ended.", "products_less_reactants": {"enthalpy_at_298_K_kJ_per_mol": {"ωB97M-V": 264.6, "PBE0-D3(BJ)": 273.9, "r²SCAN-D4": 276.3, "ωB97M(2)": 261.6, "CCSD(T)": 249.9}, "agreement": "The 5 values agree on its sign. They span 26 kJ/mol, or 10% of ωB97M-V's.", "its_parts_kJ_per_mol": {"ωB97M-V electronic energy": 269.5, "spin–orbit shift": -5.3, "PBE0-D3(BJ) zero-point energy": -2.7, "heating to 298 K": 3.1}, "PBE0-D3(BJ)_entropy_at_298_K_J_per_mol_K": 97, "ωB97M-V_Gibbs_energy_at_1_bar_kJ_per_mol": {"298 K": 236, "500 K": 216, "700 K": 196}, "D3(BJ)_dispersion's_part_of_PBE0's_value_kJ_per_mol": 3.0}, "the_broken_bond_in_PBE0-D3(BJ)": {"ligand": "Cl", "distances_Å": {"Se–Cl": 2.117}, "bond_order": 1.16, "relaxed_force_constant_N_per_m": 298, "ligand's_intrinsic_charge_e": -0.13, "ligand's_Bader_charge_e": -0.3, "electronic_energy_to_part_the_unrelaxed_fragments_kJ_per_mol": 278, "their_relaxation_afterwards_kJ_per_mol": {"the rest": 0, "the ligand": 0}}, "ceilings_on_the_rate": {"method": "A rough ceiling, as no path was searched: the equilibrium constant, times the rate at which the two products would rejoin if every collision of hard spheres 5 Å across did so, and at most kT/h. A barrier to rejoining, a change of spin or the need to line up makes the real rate lower, perhaps by powers of ten. It's the forward rate alone, in the high-pressure limit, so a small molecule at a reactor's pressure can be far slower, and a surface far faster. The rates aren't checked against measurements, and an error of 10 kJ/mol changes one 8-fold at 300 °C. The methods share their entropies, whose error can be tenfold too, and isn't in the spread.", "200 °C": {"log10_of_the_rate_per_s": {"ωB97M-V": -14.2, "PBE0-D3(BJ)": -15.3, "r²SCAN-D4": -15.5, "ωB97M(2)": -13.9, "CCSD(T)": -12.6}, "spread_across_methods_in_powers_of_ten": 2.9, "in_ωB97M-V": {"set_by": "the products' parting", "ΔH_kJ_per_mol": 266, "log10_of_the_prefactor_of_exp(−ΔH/RT)_per_s": 15.1}}, "300 °C": {"log10_of_the_rate_per_s": {"ωB97M-V": -9.2, "PBE0-D3(BJ)": -10.0, "r²SCAN-D4": -10.2, "ωB97M(2)": -8.9, "CCSD(T)": -7.8}, "spread_across_methods_in_powers_of_ten": 2.4, "in_ωB97M-V": {"set_by": "the products' parting", "ΔH_kJ_per_mol": 266, "log10_of_the_prefactor_of_exp(−ΔH/RT)_per_s": 15.1}}, "400 °C": {"log10_of_the_rate_per_s": {"ωB97M-V": -5.6, "PBE0-D3(BJ)": -6.3, "r²SCAN-D4": -6.5, "ωB97M(2)": -5.3, "CCSD(T)": -4.4}, "spread_across_methods_in_powers_of_ten": 2.0, "in_ωB97M-V": {"set_by": "the products' parting", "ΔH_kJ_per_mol": 267, "log10_of_the_prefactor_of_exp(−ΔH/RT)_per_s": 15.1}}}, "species": [{"species": "SeCl", "name": "selenium monochloride", "formula": "ClSe", "spin": "doublet", "⟨S²⟩_in_ωB97M-V": 0.753, "starts_relaxed": {"by the learned potential": 8, "by DFT, until clearly higher": 1}, "in_PBE0-D3(BJ)": {"bonds_to_the_centre": [{"ligand": "Cl", "count": 1, "distances_Å": {"Se–Cl": 2.117}, "bond_order": 1.16, "relaxed_force_constant_N_per_m": 298, "ligand's_intrinsic_charge_e": -0.13}], "centre's_charge_e": {"intrinsic": 0.13, "Bader": 0.3}, "centre's_intrinsic_spin_population": 0.89, "dipole_moment_D": 0.67, "highest_filled_level_eV": -6.81, "orbital_gap_eV": 2.36, "zero_point_energy_kJ_per_mol": 2.7, "entropy_at_298_K_J_per_mol_K": 245, "strongest_harmonic_infrared_bands_[cm⁻¹,km/mol]": [[455, 21]], "atoms_Å": "Se 0.000 0.000 0.000; Cl -0.009 -1.930 0.871"}}, {"species": "Se", "name": "selenium atom", "formula": "Se", "spin": "triplet", "⟨S²⟩_in_ωB97M-V": 2.003, "spins_tried": ["singlet", "triplet"], "electronic_energies_of_other_low_spins_over_this_one_kJ_per_mol": {"broken-symmetry singlet (a mixture of spins, with ⟨S²⟩ = 1.01 in ωB97M-V)": {"ωB97M-V": 37.3, "PBE0-D3(BJ)": 37.9, "r²SCAN-D4": 34.9, "ωB97M(2)": 42.4}}, "in_PBE0-D3(BJ)": {"centre's_intrinsic_spin_population": 2.0, "dipole_moment_D": 0.0, "highest_filled_level_eV": -6.86, "orbital_gap_eV": 2.66, "zero_point_energy_kJ_per_mol": 0.0, "entropy_at_298_K_J_per_mol_K": 177, "atoms_Å": "Se 0.000 0.000 0.000"}}, {"species": "Cl", "name": "chlorine atom", "formula": "Cl", "smiles": "[Cl]", "spin": "doublet", "⟨S²⟩_in_ωB97M-V": 0.752}], "run_times": ["search over shapes, conformers and spins, with the learned potential OrbMol-v2 (2 atoms): 10 s on 4 vCPUs (AMD EPYC).", "PBE0-D3(BJ) relaxations and vibrations, in the DFT code, 3 runs (1 to 2 atoms): 5 to 38 s each on 4 vCPUs (AMD EPYC, Intel Xeon).", "single points in four functionals, with PBE0's charges and bond orders, in the DFT code, 4 runs (1 to 2 atoms): 7 to 37 s each on 4 vCPUs (AMD EPYC, Intel Xeon).", "CCSD(T) in a triple-zeta basis, and MP2 in a quadruple-zeta one, in the DFT code, 3 runs (1 to 2 atoms): 4 to 16 s each on 4 vCPUs (AMD EPYC).", "PBE0-D3(BJ) single points of the two unrelaxed fragments, in the DFT code (1 atoms): 5 s on 4 vCPUs (AMD EPYC)."]}